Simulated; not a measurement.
{"formula": "Zr3NbTe8", "space_group": "R-3m", "property": "Bader charges", "method": {"name": "r²SCAN+rVV10, with Bader's analysis of the density", "program": "our DFT code", "known_error": "In our tests on over 100 crystals, our DFT code's and VASP's mean charges of an element differed by 0.01 e in the median, and by about 0.3 e at most, in perchlorates, where our DFT code's match a calculation with all the electrons."}, "notes": ["Sites are numbered by element in the order of the structure's list, and are given only where an element's atoms differ by 0.05 e or more.", "A Bader charge is not an oxidation state: in a salt it's usually smaller, and in an alloy it also counts how the atoms share the space.", "Our own script averages the atoms' charges, and gives any maximum of the density on a bond between two like atoms of a non-metal or metalloid to those atoms.", "Electrons between the atoms, as in an electride, count as an atom's unless the density has a maximum there.", "The values leave out spin–orbit coupling."], "structure": {"cell": {"a": 7.784, "c": 21.048}, "sites": [["Zr", "9d", 0.5, 0, 0.5], ["Nb", "3b", 0, 0, 0.5], ["Te", "6c", 0, 0, 0.2533], ["Te", "18h", 0.1631, 0.8369, 0.5851]], "relaxed_in": "r²SCAN+rVV10", "starting_structure": "a calculated one from the Alexandria database"}, "values": {"mean_charges_e": {"Zr": 1.71, "Nb": 1.32, "Te": -0.81}, "charges_of_unlike_sites_e": {"Te1": -0.87, "Te2": -0.79}, "mean_basin_volumes_Å3": {"Zr": 14.9, "Nb": 16.0, "Te": 38.4}}, "ground_state": {"method": "r²SCAN+rVV10", "program": "our DFT code", "energy_above_hull_meV_per_atom": 44, "magnetic_order": "none"}, "notes_on_the_results": {"notes": ["The remaining notes are on the crystal's structure and ground state.", "The crystal's relaxation began in space group C2/m with 12 atoms in the primitive cell, and ended within 0.03 Å of the higher symmetry of space group R-3m."]}, "run_times": {"this_property": ["Our DFT code, r²SCAN+rVV10 single point with Bader charges (12 atoms, 280 k-points): 63 s on 16 vCPUs (AMD EPYC)."]}}